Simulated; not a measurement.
{"formula": "Ba3NdRu2O9", "space_group": "P6_3/m", "property": "phonon spectrum", "method": {"name": "harmonic phonons by finite displacements in r²SCAN", "program": "Our DFT code for the forces and phonopy 4.13 for the interpolation, with our own scripts for the force constants and sums", "known_error": "In our tests of r²SCAN on magnetic insulators, mostly with a U, the highest optical frequency at Γ, without any longitudinal shift, was typically 1% from the measured one and at worst 35% (17 crystals), and the entropy, which lacks the spins' part, up to 22% too low (4)."}, "notes": ["The force constants are from frozen waves at 8 distinct wavevectors, on a superlattice that is at least 11 Å across.", "Its magnetic state has less symmetry than its space group, as has any distortion that comes with it, which can split modes, and where it makes two kinds of one named point, the softer is listed.", "The LO–TO splitting is from Born charges and ε∞ found by perturbation theory in our DFT code with PBEsol+U, on the crystal as relaxed in PBEsol+U, with a U of 3.5 eV on Ru, so the longitudinal modes and the highest frequency are less sure than the rest.", "The sums over the modes are given whether or not the crystal survives to each temperature, and leave out anharmonicity, thermal expansion and the spins' part.", "The sums also lack the part of the 4f electrons that are held in the core.", "An instability between the calculated wavevectors could be missed, as could a weak one to a uniform strain.", "The Debye temperature is that of a Debye spectrum with the same mean frequency, and can lie far from the usual one, which rests on the sound waves.", "The dispersion's lines are in the reciprocal axes of the conventional cell, and run from Γ up to the wave that doubles the primitive cell. A point with * is interpolated, which is least sure for the lowest branches, and can make a real mode imaginary. At ζ = 0 the longitudinal modes have their shift for that direction. The moments make some equivalent directions unlike. Each line is only one of those, and its indices don't say which.", "Our tests of these vibrations against measurement had no crystal with a partly filled 4f shell in the core.", "The remaining notes are on the crystal's structure and ground state.", "Nd is calculated as trivalent, with its 4f electrons held in the core, so their moment and levels are left out. Its PAW file is pslibrary's, regenerated with an added f projector that was set by agreement with VASP.", "r²SCAN can choose the wrong magnetic order, or give one to a crystal that really has none."], "caution": "The crystal's structure or ground state is in some doubt; see the notes after the results.", "structure": {"cell": {"a": 5.962, "c": 14.855}, "sites": [["Ba", "2a", 0, 0, 0.25], ["Ba", "4f", "1/3", "2/3", 0.1068], ["Nd", "2b", 0, 0, 0], ["Ru", "4f", "1/3", "2/3", 0.664], ["O", "6h", 0.4928, 0.0224, 0.25], ["O", "12i", 0.1574, 0.3558, 0.5936]], "relaxed_in": "r²SCAN", "starting_structure": "a measured one from the Crystallography Open Database"}, "values": {"has_imaginary_modes": false, "highest_frequency_cm-1": 788, "optical_frequencies_at_gamma_cm-1": [52, 52, 52, 58, 58, 59, 60, 62, 68, 80, 87, 91, 91, 96, 96, 96, 97, 98, 100, 100, 102, 103, 106, 107, 117, 118, 139, 154, 156, 164, 164, 169, 169, 171, 172, 172, 183, 184, 193, 245, 248, 248, 252, 252, 252, 276, 278, 278, 284, 286, 297, 306, 308, 312, 314, 320, 347, 347, 347, 348, 349, 383, 395, 398, 399, 400, 401, 460, 499, 500, 500, 501, 502, 575, 576, 576, 577, 594, 596, 606, 609, 622, 625, 638, 736, 782, 788], "frequencies_at_zone_boundary_cm-1": {"A": [30, 30, 30, 30, 45, 45, 61, 61, 61, 61, 78, 78, 84, 84, 90, 90, 95, 95, 95, 95, 97, 97, 97, 97, 111, 111, 112, 112, 114, 114, 161, 161, 167, 167, 168, 168, 178, 178, 179, 179, 200, 200, 248, 248, 249, 249, 250, 250, 280, 280, 282, 282, 289, 289, 309, 309, 311, 311, 346, 346, 347, 347, 348, 348, 390, 390, 399, 399, 400, 400, 499, 499, 499, 499, 502, 502, 575, 575, 582, 582, 585, 585, 616, 616, 619, 619, 731, 731, 785, 785], "M": [32, 56, 58, 62, 66, 71, 72, 73, 77, 79, 79, 80, 86, 89, 91, 91, 96, 97, 98, 101, 104, 110, 118, 125, 126, 129, 138, 146, 154, 158, 160, 164, 169, 174, 175, 176, 179, 181, 200, 200, 208, 211, 241, 243, 247, 249, 252, 257, 268, 276, 280, 281, 295, 299, 303, 306, 314, 317, 336, 336, 341, 344, 369, 379, 383, 386, 399, 400, 410, 422, 442, 451, 502, 503, 523, 526, 566, 567, 574, 589, 593, 605, 615, 623, 631, 652, 723, 723, 752, 770], "L": [48, 48, 60, 60, 68, 68, 71, 71, 76, 76, 82, 82, 88, 88, 90, 90, 94, 94, 103, 103, 107, 107, 121, 121, 131, 131, 146, 146, 150, 150, 161, 161, 170, 170, 174, 174, 181, 181, 202, 202, 212, 212, 238, 238, 244, 244, 261, 261, 274, 274, 279, 279, 300, 300, 303, 303, 314, 314, 336, 336, 344, 344, 373, 373, 383, 383, 400, 400, 417, 417, 447, 447, 502, 502, 525, 525, 566, 566, 581, 581, 601, 601, 617, 617, 642, 642, 722, 722, 763, 763]}, "dispersion_cm-1": {"(ζ, 0, 0)": {"ζ = 0": [0, 0, 0, 52, 52, 52, 57, 58, 59, 60, 62, 68, 80, 87, 91, 92, 96, 96, 96, 97, 99, 100, 100, 102, 103, 107, 117, 118, 127, 139, 154, 156, 164, 164, 169, 170, 172, 172, 175, 184, 193, 225, 245, 248, 248, 252, 252, 252, 277, 278, 284, 286, 290, 297, 306, 308, 312, 314, 320, 347, 347, 347, 349, 353, 383, 395, 398, 399, 400, 401, 460, 500, 500, 500, 502, 524, 575, 576, 576, 577, 595, 606, 609, 622, 625, 638, 701, 736, 782, 788], "ζ = 1/4*": [37, 43, 44, 60, 64, 65, 65, 67, 74, 76, 79, 83, 84, 90, 94, 95, 95, 96, 97, 101, 102, 104, 106, 108, 114, 114, 126, 131, 136, 142, 151, 157, 165, 171, 172, 178, 184, 186, 188, 192, 193, 208, 241, 249, 254, 257, 259, 260, 266, 267, 275, 282, 293, 300, 303, 304, 310, 317, 337, 341, 342, 346, 361, 366, 382, 393, 399, 399, 405, 407, 452, 480, 499, 501, 514, 525, 571, 572, 575, 589, 595, 605, 608, 615, 626, 648, 707, 731, 768, 782], "ζ = 1/2": [32, 57, 58, 63, 66, 71, 73, 73, 77, 79, 80, 80, 86, 90, 91, 91, 97, 98, 98, 102, 105, 109, 118, 125, 127, 129, 137, 145, 155, 158, 161, 164, 170, 174, 174, 175, 180, 180, 200, 201, 208, 210, 241, 242, 248, 249, 253, 257, 267, 277, 281, 281, 292, 300, 302, 307, 314, 320, 334, 335, 341, 346, 369, 380, 383, 387, 399, 400, 410, 422, 443, 451, 501, 501, 522, 526, 567, 569, 575, 587, 594, 607, 613, 625, 632, 649, 722, 722, 752, 770]}, "(ζ, ζ, 0)": {"ζ = 0": [0, 0, 0, 52, 52, 52, 57, 58, 59, 60, 62, 68, 80, 87, 91, 92, 96, 96, 96, 97, 99, 100, 100, 102, 103, 107, 117, 118, 126, 139, 154, 156, 164, 164, 169, 171, 172, 172, 174, 183, 193, 226, 245, 248, 248, 252, 252, 252, 278, 278, 284, 286, 288, 297, 306, 308, 312, 314, 320, 347, 347, 348, 349, 352, 383, 395, 398, 399, 400, 401, 460, 500, 500, 501, 502, 523, 575, 576, 576, 577, 594, 606, 609, 622, 625, 638, 702, 736, 782, 788], "ζ = 1/3*": [47, 50, 57, 59, 62, 64, 76, 77, 80, 81, 83, 87, 89, 93, 94, 94, 97, 99, 103, 104, 112, 113, 130, 131, 137, 138, 142, 143, 144, 157, 158, 162, 162, 164, 169, 171, 186, 188, 195, 214, 216, 216, 238, 240, 241, 247, 247, 259, 271, 284, 285, 287, 293, 300, 302, 302, 314, 316, 338, 339, 343, 343, 375, 377, 377, 377, 398, 403, 423, 424, 435, 438, 504, 507, 521, 523, 566, 568, 585, 587, 590, 607, 608, 617, 647, 648, 726, 728, 746, 762], "ζ = 1/2": [33, 56, 58, 62, 65, 70, 73, 73, 78, 79, 80, 80, 86, 90, 91, 91, 96, 97, 98, 102, 104, 110, 118, 124, 126, 129, 137, 146, 155, 158, 160, 164, 168, 175, 175, 176, 179, 180, 200, 201, 207, 210, 241, 242, 247, 250, 252, 257, 267, 277, 280, 281, 293, 300, 304, 305, 313, 320, 335, 336, 341, 346, 368, 380, 383, 387, 399, 400, 411, 423, 443, 451, 500, 501, 522, 526, 568, 569, 575, 587, 594, 607, 613, 625, 632, 649, 722, 723, 752, 770]}, "(0, 0, ζ)": {"ζ = 0": [0, 0, 0, 52, 52, 52, 57, 58, 59, 60, 62, 78, 80, 87, 91, 91, 96, 96, 96, 97, 98, 100, 100, 103, 106, 107, 109, 117, 118, 139, 154, 156, 164, 164, 169, 170, 171, 172, 173, 183, 184, 224, 245, 248, 248, 252, 252, 252, 276, 278, 278, 284, 286, 297, 306, 308, 312, 314, 342, 347, 347, 347, 348, 349, 383, 395, 398, 399, 400, 401, 476, 499, 500, 500, 501, 502, 575, 576, 576, 577, 594, 596, 606, 609, 622, 625, 736, 757, 782, 788], "ζ = 1/4*": [14, 15, 27, 44, 44, 51, 60, 60, 60, 60, 67, 79, 82, 86, 92, 93, 93, 95, 96, 96, 96, 99, 100, 101, 108, 108, 110, 115, 116, 126, 152, 165, 165, 168, 169, 170, 174, 175, 177, 182, 183, 217, 246, 248, 248, 250, 251, 252, 277, 279, 282, 283, 285, 295, 307, 309, 311, 313, 344, 347, 347, 347, 348, 348, 385, 393, 399, 399, 399, 400, 485, 499, 500, 501, 501, 502, 575, 576, 577, 579, 589, 592, 610, 613, 620, 623, 731, 746, 783, 787], "ζ = 1/2": [30, 30, 30, 30, 45, 45, 61, 61, 61, 61, 78, 78, 84, 84, 90, 90, 95, 95, 95, 95, 97, 97, 97, 97, 111, 111, 112, 112, 114, 114, 161, 161, 167, 167, 168, 168, 178, 178, 179, 179, 200, 200, 248, 248, 249, 249, 250, 250, 280, 280, 282, 282, 289, 289, 309, 309, 311, 311, 346, 346, 347, 347, 348, 348, 390, 390, 399, 399, 400, 400, 499, 499, 499, 499, 502, 502, 575, 575, 582, 582, 585, 585, 616, 616, 619, 619, 731, 731, 785, 785]}}, "density_of_states": {"bin_width_cm-1": 40, "percent_of_modes": [1, 10, 16, 7, 10, 3, 9, 8, 5, 5, 3, 2, 3, 2, 6, 5, 1, 1, 2, 2]}, "mean_frequency_cm-1": 287, "mean_frequency_by_element_cm-1": {"Ba": 87, "Nd": 157, "Ru": 266, "O": 373}, "debye_temperature_of_the_mean_frequency_K": 550, "widest_gap_cm-1": 48, "branch_groups": [{"branches": 42, "range_cm-1": [0, 226], "kinetic_energy_percent": {"Ba": 42, "O": 33, "Nd": 13, "Ru": 12}}, {"branches": 34, "range_cm-1": [232, 527], "kinetic_energy_percent": {"O": 80, "Ru": 18}}, {"branches": 10, "range_cm-1": [566, 652], "kinetic_energy_percent": {"O": 94}}, {"branches": 4, "range_cm-1": [700, 788], "kinetic_energy_percent": {"O": 95}}], "zero_point_energy_meV_per_atom": 53.4, "vibrational_free_energy_meV_per_atom": {"50 K": 53, "100 K": 50, "200 K": 36, "298 K": 13, "600 K": -95, "1000 K": -295}, "vibrational_entropy_J_per_K_mol_atoms": {"50 K": 2.9, "100 K": 8.5, "200 K": 18.4, "298 K": 26.0, "600 K": 41.7, "1000 K": 54.0}, "isochoric_heat_capacity_J_per_K_mol_atoms": {"50 K": 5.4, "100 K": 11.0, "200 K": 17.5, "298 K": 20.6, "600 K": 23.6, "1000 K": 24.4}, "isochoric_specific_heat_at_298_K_J_per_g_K": 0.342, "mean_on_site_force_constant_N_per_m": {"Ba": 73, "Nd": 248, "Ru": 560, "O": 165}, "rms_displacement_along_one_axis_at_298_K_Å": {"Ba": 0.101, "Nd": 0.066, "Ru": 0.063, "O": 0.107}, "rms_displacement_along_one_axis_at_0_K_Å": {"Ba": 0.04, "Nd": 0.03, "Ru": 0.031, "O": 0.064}, "rms_displacement_by_axis_at_298_K_Å": {"Ba": {"c": 0.116, "perpendicular to c": 0.092}, "Nd": {"c": 0.063, "perpendicular to c": 0.068}, "Ru": {"c": 0.067, "perpendicular to c": 0.061}, "O": {"c": 0.108, "perpendicular to c": 0.107}}}, "ground_state": {"method": "r²SCAN", "program": "our DFT code", "energy_above_hull_meV_per_atom": 0, "magnetic_order_without_4f_moments": "antiferromagnetic"}, "notes_on_the_results": {"notes": ["The optical frequencies at Γ are without the shift of the longitudinal modes, which takes none above the highest.", "The zone's boundary is listed only where a wave doubles the cell. The softest mode there has 41% of its kinetic energy on Ba, 21% on O, 20% on Ru and 17% on Nd, and moves the atoms mostly perpendicular to c. O moves furthest.", "The forces are those of its calculated antiferromagnetic order at 0 K.", "The remaining notes are on the crystal's structure and ground state.", "The crystal's relaxation began in space group C2/c with 30 atoms in the primitive cell, and ended within 0.03 Å of the higher symmetry of space group P6_3/m.", "Without a U, the gap in r²SCAN of a compound with moments on an open d shell can be several times too narrow.", "The ground state leaves out spin–orbit coupling, which is strong on Ru, and can change or remove the moments, and with them the order and any gap."]}, "run_times": {"this_property": ["Our DFT code, r²SCAN single point, 223 runs (spin-polarised): from 1.9 min (60 atoms, 64 k-points) to 25 min (120 atoms, 32 k-points) on 16 vCPUs, summing to 31 h.", "Our DFT code, PBEsol+U single point, 3 runs (60 atoms, spin-polarised): from 36 s (12 k-points) to 5.5 min (48 k-points) on 16 vCPUs, summing to 8.5 min.", "Our DFT code, PBEsol+U relaxation (60 atoms, 20 k-points, spin-polarised, 14 steps): 8.9 min on 16 vCPUs (AMD EPYC).", "Our DFT code, PBEsol+U single point with band energies, 2 runs (60 atoms, 48 k-points, spin-polarised): 3.8 min (bands at 87 k-points) and 10 min (bands at 43 k-points) on 16 vCPUs.", "Our DFT code, PBEsol+U DFPT permittivity and Born charges with their ground state (60 atoms, 36 k-points, 192-point k-mesh for the field's response in a reduced basis, spin-polarised): 40 min on 32 vCPUs (Intel Xeon).", "phonopy, phonon spectrum and thermal properties from given force constants (30 atoms): 8 s on 4 vCPUs (AMD EPYC).", "phonopy, phonon density of states from given force constants (30 atoms): 3 s on 4 vCPUs (AMD EPYC).", "phonopy, phonon dispersion from given force constants (30 atoms): 1 s on 4 vCPUs (AMD EPYC).", "Together these used 527 vCPU-hours."]}}